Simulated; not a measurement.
{"formula": "Y2Au4Zn3Al", "space_group": "P-4m2", "property": "Bader charges", "method": {"name": "r²SCAN, with Bader's analysis of the density", "program": "our DFT code", "known_error": "In our tests on over 100 crystals, our DFT code's and VASP's mean charges of an element differed by 0.01 e in the median, and by about 0.3 e at most, in perchlorates, where our DFT code's match a calculation with all the electrons."}, "notes": ["Sites are numbered by element in the order of the structure's list, and are given only where an element's atoms differ by 0.05 e or more.", "A Bader charge is not an oxidation state: in a salt it's usually smaller, and in an alloy it also counts how the atoms share the space.", "Our own script averages the atoms' charges, and gives any maximum of the density on a bond between two like atoms of a non-metal or metalloid to those atoms.", "Electrons between the atoms, as in an electride, count as an atom's unless the density has a maximum there.", "The values leave out spin–orbit coupling."], "structure": {"cell": {"a": 4.205, "c": 10.942}, "sites": [["Y", "2g", 0, 0.5, 0.2537], ["Au", "1a", 0, 0, 0], ["Au", "1b", 0.5, 0.5, 0], ["Au", "2g", 0, 0.5, 0.637], ["Zn", "1c", 0.5, 0.5, 0.5], ["Zn", "2g", 0, 0.5, 0.8636], ["Al", "1d", 0, 0, 0.5]], "relaxed_in": "r²SCAN", "starting_structure": "a calculated one from the Alexandria database"}, "values": {"mean_charges_e": {"Y": 1.83, "Au": -1.46, "Zn": 0.19, "Al": 1.62}, "charges_of_unlike_sites_e": {"Au1": -0.81, "Au2": -0.82, "Au3": -2.11}, "mean_basin_volumes_Å3": {"Y": 16.6, "Au": 26.9, "Zn": 14.6, "Al": 9.0}}, "ground_state": {"method": "r²SCAN", "program": "our DFT code", "energy_above_hull_meV_per_atom": 56, "magnetic_order": "none"}, "run_times": {"this_property": ["Our DFT code, r²SCAN single point with Bader charges (10 atoms, 432 k-points): 33 s on 4 vCPUs (AMD EPYC)."]}}